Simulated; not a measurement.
{"formula": "La4N2Se2S", "space_group": "C2/m", "property": "quasiparticle band gap", "method": {"name": "G₀W₀ from r²SCAN, without phonons or spin–orbit coupling, but for the values that name the coupling", "program": "dft", "known_error": "In our tests on 44 semiconductors without heavy atoms, none an oxide, G₀W₀ from r²SCAN missed the measured band gap by 0.15 eV on average, and was more often too wide."}, "notes": ["For the gap with spin–orbit coupling, each band edge is moved as the coupling moves it in r²SCAN.", "The DFT code gives the quasiparticle levels, and our own scripts extrapolate them in plane waves and k-points and interpolate them onto a denser mesh of k-points.", "Coordinates of k are in the reciprocal axes of the conventional cell."], "caution": "Some of these results are doubtful; see the notes after them.", "structure": {"cell": {"a": 15.572, "b": 4.08, "c": 7.435, "beta": 109.98}, "sites": [["La", "4i", 0.2131, 0, 0.1705], ["La", "4i", 0.4632, 0, 0.2432], ["N", "4i", 0.3277, 0, 0.0183], ["Se", "4i", 0.1275, 0, 0.5377], ["S", "2a", 0, 0, 0]], "relaxed_in": "r²SCAN", "starting_structure": "a calculated one from the Alexandria database"}, "values": {"band_gap_eV": 1.78, "gap_type": "direct, or nearly so", "valence_top_at": "Γ", "conduction_bottom_at": "Γ", "least_direct_gap_eV": 1.78, "numerical_error_eV": 0.07, "quasiparticle_weight_at_valence_top": 0.76, "quasiparticle_weight_at_conduction_bottom": 0.79, "gap_between_the_same_states_in_r²SCAN_eV": 1.18, "gap_between_the_same_states_with_bare_exchange_eV": 7.6, "band_gap_with_spin_orbit_eV": 1.76, "least_direct_gap_with_spin_orbit_eV": 1.76}, "ground_state": {"method": "r²SCAN", "program": "dft", "energy_above_hull_meV_per_atom": 21, "band_gap_eV": 1.19, "magnetic_order": "none"}, "notes_on_the_results": {"notes": ["Other k-points, in another valley or along a flat band, lie so near an edge in energy that whether the gap is direct is too close to tell. Taken at face value, the conduction band is 0.03 eV higher at the zone-boundary point k = (1, 0, 0) than at Γ.", "On 72 k-points, with the screening and the empty bands cut off at 100 eV, G₀W₀'s gap is an unconverged 1.45 eV. Extrapolating the mesh, from 30 and 72 points, changes that by 0.00 eV. Extrapolating the basis, by runs with harder PAW files and cutoffs of up to 260 eV on a coarser mesh, and by a remainder that is fitted to higher cutoffs in small cells, changes it by +0.33 eV. The numerical error is about ±0.07 eV, mostly from the basis.", "Spin–orbit coupling changes r²SCAN's gap by under 0.02 eV."]}, "run_times": {"this_property": ["G₀W₀@r²SCAN quasiparticle energies with their ground state, 3 runs (9 atoms): from 38 s (30 k-points, 550 bands, 100 eV screening cutoff) to 3.3 min (72 k-points, 550 bands, 100 eV screening cutoff) on 16 vCPUs, summing to 5.3 min.", "G₀W₀@r²SCAN quasiparticle energies with their ground state, 3 runs (9 atoms, 4 k-points): from 20 s (550 bands, 100 eV screening cutoff) to 75 s (1,114 bands, 165 eV screening cutoff) on 4 vCPUs (Intel Xeon), summing to 2.1 min.", "r²SCAN single point with band energies (9 atoms, 48 k-points, bands at 24 k-points): 23 s on 4 vCPUs (Intel Xeon).", "r²SCAN+SOC single point with band energies (9 atoms, 48 k-points, with a search for the band edges over many further k-points): 18 s on 16 vCPUs (Intel Xeon).", "Together these used 1.7 vCPU-hours."]}}